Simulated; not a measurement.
{"formula": "Rb2V3F8", "space_group": "C2/m", "property": "magnetic ground state among collinear orders", "method": {"name": "r²SCAN+U (U = 1 eV on V)", "program": "dft", "known_error": "On oxides and halides with a U in our tests, it told rightly whether a magnet has a net moment or is an antiferromagnet in 158 of 184, missed measured ordered moments by 0.3 μB on average, and gave an order to 10 of 11 that really have none. Its competing phases and elements may have used any of our builds. Put on one zero, their energies agreed within 0.13 meV per atom in nine of ten, but about one magnetic run in fifty ended in another state."}, "notes": ["The moments are spins alone, and a site's is that within a sphere whose radius is about 0.4 of its atom's shortest bond.", "A label such as V1 counts that element's sites, in the structure's order.", "In our tests on five chlorides and bromides, the gap in r²SCAN with a U was up to 1.5 eV too narrow. We have tested no fluoride, whose gap may be several eV too narrow."], "caution": "Some of these results are doubtful; see the notes after them.", "structure": {"cell": {"a": 13.043, "b": 6.553, "c": 5.505, "beta": 108.54}, "sites": [["Rb", "4i", 0.2753, 0, 0.83], ["V", "2a", 0, 0, 0], ["V", "4h", 0, 0.2542, 0.5], ["F", "4i", 0.0844, 0, 0.4028], ["F", "4i", 0.407, 0, 0.5416], ["F", "8j", 0.0908, 0.217, 0.8835]], "relaxed_in": "r²SCAN+U (U = 1 eV on V)", "starting_structure": "a calculated one from the Alexandria database"}, "values": {"magnetic_order": "ferrimagnetic", "kind_of_order_is_decided_in_this_method": false, "net_moment_μB_per_formula_unit": 3.0, "magnetisation_T": 0.16, "site_moments_μB": {"V1": -2.26, "V2": 2.26}, "list_of_orders": [{"order": "spins opposed in none of the V2–V2 pairs at 3.22 Å, all of the V1–V2 pairs at 3.25 Å and none at 6.37 Å", "energy_meV_per_magnetic_atom": -6.9}, {"order": "the ground state's order (spins opposed in none of the V2–V2 pairs at 3.22 Å, all of the V1–V2 pairs at 3.25 Å and all at 6.37 Å)", "energy_meV_per_magnetic_atom": -6.9}, {"order": "spins opposed in all of the V2–V2 pairs at 3.22 Å, all of the V1–V2 pairs at 3.25 Å and half at 6.37 Å", "energy_meV_per_magnetic_atom": -6.6}, {"order": "parallel spins", "energy_meV_per_magnetic_atom": 0}]}, "ground_state": {"method": "r²SCAN+U", "program": "dft", "energy_above_hull_meV_per_atom": 73}, "notes_on_the_results": {"notes": ["By their coarse meshes of k-points, the list's energies can be several meV off.", "The magnetic order is undecided, since the lowest states are too close to rank with confidence. One of them has opposed spins and no net moment, and the values are for another. Spins are opposed in all of the V1–V2 pairs at 3.22 Å and in none of the V2–V2 pairs at 3.22 Å.", "This is the lowest state found from 14 collinear starts. The list's distances and energies, per V, are from rougher runs with fewer k-points, on the structure relaxed from parallel spins. With the two compared states relaxed and with the full k-points, this state lies 9.6 meV per V below parallel spins. The gap depends on the order: in r²SCAN+U and on the same k-points, another state, with opposed spins and no net moment, has a gap that is 0.06 eV wider. The list leaves out further states, from −5.4 up."]}}